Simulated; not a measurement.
{"fragment": "SiF", "formula": "SiF", "face": "PtSi(011)", "about": "Part of a network of reactions for the thermal atomic layer deposition of PtSi on itself. The slab was cut from the crystal at rev-vdW-DF2's lattice (a = 5.657, b = 3.626, c = 5.967 Å), and is 8.2 Å thick, with its lowest 50% of atoms held and Si outermost. In rev-vdW-DF2 it had the lowest surface energy of 37 endings of 9 low-index faces that aren't polar, each in its smallest cell, at chemical potentials midway between those of the film's equilibria with its two neighbouring solids. In rev-vdW-DF2's tests of this slab with Cl, CO and an adatom, a finer k-mesh than the energies' moved an energy of adsorption by up to 0.02 eV (1.4%), and more held layers by 0.11 eV (9.7%), where the percentages are of those energies' mean size.", "method": "Plane-wave PAW DFT. rev-vdW-DF2 made the structures and vibrations, from starts that learned potentials proposed, and r²SCAN+rVV10, optB88-vdW and RPBE are single points on those structures. optB88-vdW is close kin to rev-vdW-DF2, so their agreement shows little, and RPBE has no dispersion, so it binds large fragments too weakly. A star marks what is adsorbed. Each fragment is alone in its cell on a clean face, where a film that grows is crowded and rough. Energies are electronic, with no zero-point energy unless they say so. The slab is Pt48Si48, with its lowest 48 atoms held, in a cell of 1.58 nm² by 25 Å, with a dipole correction. Its k-mesh is 2×2 shifted for structures and 2×2 shifted for energies, which are extrapolated from a Gaussian smearing of 0.2 eV. Each energy had a search for lower electronic states. rev-vdW-DF2's also tested for a magnet, and the other methods have spin only where it found one. Free molecules and solids were relaxed in rev-vdW-DF2 too, in cells and meshes of their own, and each method has one cutoff for them and the slab. Atoms count as bonded within 1.22 times the sum of their covalent radii plus 0.1 Å, and hollows of different stacking aren't told apart. Wavenumbers are with the slab held still, so by the reduced mass the stretch of a bond to one of its atoms is too low, by up to about half where that atom is much the lighter.", "search": "The learned potential PET-MAD relaxed 40 starts, which were made by docking it at random sites. It then tried 16 changes to the lowest. Another learned potential relaxed 48 more starts. DFT relaxed 5 of the proposed structures.", "known_errors": ["Against 9 binding energies of H, O and small molecules on Ru, Rh and Ir, derived from measurements, the mean absolute error was 0.33 eV (29% of the mean size) in rev-vdW-DF2, 0.49 (43%) in r²SCAN+rVV10, 0.33 (29%) in optB88-vdW and 0.29 (25%) in RPBE. In rev-vdW-DF2, all of them were too strong. RPBE's error is mostly that of NH₃ and two alkanes, which it binds too weakly or not at all. In rev-vdW-DF2, 7 differences between them of over 0.2 eV (0.61 on average) were 25% off, and 100% had the right sign. So rev-vdW-DF2 missed our pass mark (0.2 eV and 25%, with differences under 50% off and 85% right in sign). Trends between faces are barely tested. No measured case had a halogen, a precursor or a large ligand, or was on Mo or a compound.", "A random 75 early fragments were searched again, about three times as hard and from another seed. In rev-vdW-DF2 that found a state over 0.1 eV lower (3% of a mean formation energy) in 6 of them, by at most 0.8 eV. The larger ones among them had had about 50 to 65 starts on PET-MAD, where later ones have 112."], "first_starts_that_became_something_else_on_PET-MAD": {"F* + Si*": 4}, "formation_energy_eV": {"reaction": "HF(g) + SiH4(g) → SiF* + 2.5 H2(g)", "rev-vdW-DF2": -1.48, "r²SCAN+rVV10": -1.48, "optB88-vdW": -1.46, "RPBE": -1.0, "range": "0.48 eV, 35% of their mean size (0.02 eV without RPBE)", "signs": "agree"}, "in_rev-vdW-DF2": {"bonded": "Si to 2 Pt and 1 Si", "bonds_to_the_slab_Å": {"Si2–Si(s)": [2.4], "Si2–Pt(s)": [2.41, 2.45]}, "own_bonds_Å": {"F1–Si2": 1.61}, "bader_charge_e": 0.5, "bader_charges_e": {"F1": -0.86, "Si2": 1.35}, "work_function_eV": {"clean": 5.07, "with_it": 5.11}, "d_band_centre_of_the_bonded_atoms_when_clean_eV": -3.4, "largest_move_of_a_slab_atom_Å": 0.3, "wavenumbers_cm-1": "80 123 189 239 329 827", "poses_and_their_eV_above_it_on_the_structures_mesh": [["Si to 2 Pt and 1 Si", 0.0], ["Si to 3 Pt and 2 Si", 0.12], ["Si to 1 Pt and 2 Si", 0.16], ["Si to 1 Pt and 2 Si", 0.22]], "structure_Å": "F1 0.00 0.00 2.21; Si2 -0.33 -0.78 0.84; Pt(s) -0.62 0.53 -1.21; Pt(s) 1.36 -1.58 -0.67; Si(s) -2.59 -0.78 0.01"}, "run_times": ["a search for a fragment's poses with the learned potential PET-MAD (98 atoms): 120 s on 16 vCPUs (AMD EPYC).", "relaxations with a learned potential, and not DFT (98 atoms): 7 s on one shared H100.", "rev-vdW-DF2 relaxation of a slab, 6 runs (96 to 98 atoms): 43 to 298 s each on 16 vCPUs (AMD EPYC, Intel Xeon).", "rev-vdW-DF2 single point on a slab, with a search for lower electronic states, 3 runs (96 to 98 atoms): 25 to 605 s each on 16 vCPUs (AMD EPYC).", "r²SCAN+rVV10 single point on a slab, with a search for lower electronic states, 2 runs (96 to 98 atoms): 137 to 573 s each on 16 vCPUs (AMD EPYC, Intel Xeon).", "optB88-vdW single point on a slab, with a search for lower electronic states, 2 runs (96 to 98 atoms): 41 to 42 s each on 16 vCPUs (AMD EPYC).", "RPBE single point on a slab, with a search for lower electronic states, 2 runs (96 to 98 atoms): 24 to 25 s each on 16 vCPUs (AMD EPYC).", "rev-vdW-DF2 force constants of an adsorbate by finite differences in the DFT code (98 atoms): 360 s on 16 vCPUs (AMD EPYC)."]}